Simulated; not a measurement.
{"material": "Ru₂P on AlN(10-10)", "family": "contacts to nitride semiconductors", "design": {"semiconductor": "AlN", "face": "(10-10)", "contact": "Ru2P"}, "name": "Ru₂P on AlN(10-10)", "semiconductor": "AlN", "semiconductor_face": "(10-10)", "contact": "Ru2P", "contact_structure": "relaxed from COD 9009203", "contact_space_group": "Pnma", "spin": "none, so any magnetic order is left out", "terminating_element": null, "segregated_element": null, "method": "Periodic cells of alternating semiconductor and contact, each with two interfaces and its own orientation of the contact, which takes the strain. The learned potential PET-MAD chose each cell's endings and arrangement. Our DFT code then relaxed all but the semiconductor's middle in r²SCAN (PAW, 480 eV). A barrier joins r²SCAN's Fermi level to the bulk's HSE06 band edges through the electrostatic potential in that middle, with spin–orbit coupling in the valence edge. It and the interface energy are means of the cell's two interfaces. The interface energy is against the bulk semiconductor and the strained contact, whose strain energy is the learned potential's, at the chemical potentials given, which are in the middle of any range that is left free, and against the pure element for any added atoms. That with no reservoir has each cell at the potentials that favour it least, of those that the two crystals allow. A relaxation has settled once its forces are under 0.12 eV/Å and the next step promises under 0.03 eV, or once they are under 0.35 eV/Å and two steps have gained under 0.03 eV.", "check_against_measurements": {"summary": "This method failed its comparison with measurements on such contacts. Against published electron barriers of 13 contacts on GaN and AlN, it was 1.16 eV off (root mean square), though studies of n-type and p-type layers differ by more than that among themselves. Within one study, the difference between two contacts was 1.00 eV off, which is worse than the 0.42 eV of predicting none. AlGaN₂, BN, most compounds and interface energies are unchecked. That comparison came before the search was made to favour stoichiometric faces, and a rerun of most of its cases was still worse than predicting none. The calculated gaps of GaN and AlN are 3.15 and 5.61 eV, against a measured 3.43 (Liu et al., MRS Proceedings) and 6.02 (Physical Review B 82, 075208, 2010). So these values are this method's, and aren't known to be a real contact's.", "properties": {}}, "notes": ["with one cell, the barrier is that of the arrangement found, and another search could give a different one", "every interface is clean and at 0 K; the search lets the outer 3 to 4 Å of each crystal mix, which for a reactive metal can take up most or all of the contact, as that may be only 11 Å thick", "the search is short and can miss the lowest arrangement, and the barriers have no image lowering or band bending", "the k-mesh is shifted to leave out the zone's centre, so states at a band's very edge aren't sampled; a negative barrier means that the Fermi level lies in the band, and its size is rough", "VASP supplied the band edges' small steps from the k-mesh to the true extrema, and the spin–orbit shift", "in choosing the cells, any more or less N than a stoichiometric face has was priced at whichever end of the semiconductor's range of chemical potentials favours it least"], "electron_barrier_eV": 2.27, "hole_barrier_eV": 3.34, "hse06_band_gap_eV": 5.61, "interface_energy_J_per_m2": 2.18, "interface_energy_with_no_reservoir_J_per_m2": 2.64, "values_are": "means over the cells", "cells_without_a_result": 0, "barrier_standard_error_eV": 0.38, "barrier_standard_error_is": "from the difference between a cell's two interfaces", "chemical_potentials_against_the_elements_eV": {"Al": -1.63, "N": -1.63, "Ru": -0.33, "P": -0.66}, "cells": [{"contact_face": "(011)", "contact_strains_percent": [5.7, -6.0], "area_angstrom2": 46.3, "formula": "Al54N54P17Ru26", "electron_barrier_eV": 2.27, "hole_barrier_eV": 3.34, "interface_energy_J_per_m2": 2.18, "rough_electron_barriers_at_the_semiconductors_upper_and_lower_faces_from_the_field_in_its_middle_eV": [2.65, 1.89], "k_mesh": [6, 4, 1], "largest_force_eV_per_angstrom": 0.075, "relaxation_settled": true, "thickest_mixed_layer_angstrom": 0.0, "contact_atoms": 43, "contact_atoms_over_3.6_angstrom_from_the_semiconductors": 26, "structure_from_the_learned_potential": {"lattice_angstrom": [[3.106, 4.974, 0.0], [-6.212, 4.974, 0.0], [-0.932, 2.483, 37.085]], "species": ["Ru", "Ru", "Ru", "Ru", "Ru", "P", "Ru", "P", "P", "P", "Al", "Al", "N", "N", "Al", "N", "N", "N", "Al", "Al", "Al", "N", "N", "Al", "Al", "N", "N", "Al", "N", "N", "N", "Al", "Al", "Al", "Al", "N", "Al", "N", "Al", "N", "Al", "N", "Al", "N", "Al", "N", "Al", "N", "Al", "N", "Al", "N", "Al", "N", "Al", "N", "Al", "N", "Al", "N", "Al", "N", "Al", "N", "Al", "N", "Al", "N", "Al", "N", "Al", "N", "Al", "N", "Al", "N", "Al", "N", "Al", "N", "Al", "N", "Al", "N", "Al", "N", "Al", "N", "Al", "N", "Al", "N", "Al", "N", "Al", "Al", "Al", "N", "N", "N", "N", "Al", "N", "Al", "Al", "N", "Al", "N", "Al", "N", "N", "Al", "N", "Al", "Al", "N", "N", "Al", "P", "Ru", "Ru", "P", "P", "P", "Ru", "P", "Ru", "Ru", "Ru", "Ru", "Ru", "Ru", "Ru", "P", "P", "P", "P", "Ru", "Ru", "Ru", "Ru", "Ru", "Ru", "Ru", "Ru", "P", "P", "P", "P", "Ru", "Ru"], "cartesian_positions_angstrom": [[0.146, 2.87, -14.909], [-1.474, 7.836, -14.506], [2.412, 4.321, -14.342], [-2.127, 4.623, -14.4], [-2.032, 1.854, -13.812], [0.013, 4.861, -13.707], [-4.504, 5.575, -13.342], [-3.255, 7.505, -13.064], [-3.25, 3.441, -12.803], [-0.038, 2.043, -12.774], [0.017, 4.96, -11.328], [-3.009, 9.924, -11.291], [-3.098, 7.996, -11.27], [0.014, 3.016, -11.276], [-3.192, 5.193, -11.136], [-3.144, 3.243, -11.112], [-1.512, 5.596, -10.394], [1.563, 5.52, -10.405], [-1.565, 2.452, -10.35], [-1.56, 7.477, -10.29], [-4.663, 7.467, -10.277], [-4.71, 5.601, -10.168], [-1.551, 3.072, -8.583], [-1.543, 4.977, -8.536], [1.563, 4.99, -8.53], [1.557, 3.104, -8.531], [-1.565, 8.043, -8.522], [-4.674, 4.966, -8.429], [0.002, 5.571, -7.656], [-3.089, 5.56, -7.626], [-0.019, 0.607, -7.606], [-0.002, 2.502, -7.62], [0.005, 7.465, -7.625], [-3.112, 7.459, -7.604], [-3.099, 4.983, -5.811], [-3.104, 3.084, -5.849], [-0.007, 0.014, -5.806], [-3.107, 8.062, -5.837], [0.001, 4.992, -5.826], [-0.002, 3.095, -5.847], [-1.553, 7.475, -4.931], [-1.553, 5.576, -4.931], [1.553, 2.501, -4.931], [-4.659, 5.576, -4.931], [-1.553, 2.501, -4.931], [1.553, 5.576, -4.931], [-1.553, 4.988, -3.138], [-1.553, 3.089, -3.138], [-4.659, 4.988, -3.138], [-1.553, 8.062, -3.138], [1.553, 4.988, -3.138], [1.553, 3.089, -3.138], [-3.106, 2.501, -2.242], [0.0, 5.576, -2.242], [-3.106, 7.475, -2.242], [-3.106, 5.576, -2.242], [0.0, 2.501, -2.242], [0.0, 0.602, -2.242], [0.0, 4.988, -0.448], [0.0, 3.089, -0.448], [-3.106, 4.988, -0.448], [-3.106, 3.089, -0.448], [0.0, 0.014, -0.448], [-3.106, 8.062, -0.448], [-1.553, 2.501, 0.448], [1.553, 5.576, 0.448], [-1.553, 7.475, 0.448], [-1.553, 5.576, 0.448], [1.553, 2.501, 0.448], [-4.659, 5.576, 0.448], [1.553, 4.988, 2.242], [1.553, 3.089, 2.242], [-1.553, 4.988, 2.242], [-1.553, 3.089, 2.242], [-4.659, 4.988, 2.242], [-1.553, 8.062, 2.242], [0.0, 2.501, 3.138], [0.0, 0.602, 3.138], [-3.106, 2.501, 3.138], [0.0, 5.576, 3.138], [-3.106, 7.475, 3.138], [-3.106, 5.576, 3.138], [0.0, 0.014, 4.931], [-3.106, 8.062, 4.931], [0.0, 4.988, 4.931], [0.0, 3.089, 4.931], [-3.106, 4.988, 4.931], [-3.106, 3.089, 4.931], [1.558, 2.5, 5.824], [-4.657, 5.576, 5.839], [-1.556, 2.501, 5.82], [1.554, 5.575, 5.831], [-1.554, 7.476, 5.824], [-1.557, 5.578, 5.832], [1.558, 4.982, 7.612], [-1.566, 4.991, 7.616], [-4.649, 4.988, 7.626], [-1.557, 8.065, 7.626], [-1.56, 3.091, 7.624], [1.567, 3.083, 7.636], [-0.003, 5.59, 8.488], [0.0, 2.48, 8.473], [0.003, 0.59, 8.524], [-0.014, 7.486, 8.512], [-3.088, 7.467, 8.537], [-3.104, 5.566, 8.569], [-0.055, 4.98, 10.234], [-0.008, 3.092, 10.259], [-6.141, 5.006, 10.316], [-3.035, 8.083, 10.374], [-3.161, 3.077, 10.349], [-3.122, 4.981, 10.392], [1.541, 5.611, 11.125], [1.56, 2.588, 11.155], [-1.563, 2.585, 11.174], [-4.651, 5.696, 11.196], [-1.531, 5.482, 11.244], [-1.538, 7.35, 11.308], [1.258, 4.744, 12.59], [-1.067, 4.464, 13.236], [-4.767, 6.034, 13.29], [-2.467, 2.408, 13.414], [-2.706, 9.037, 13.654], [0.141, 2.818, 14.409], [-1.52, 7.2, 14.274], [-2.902, 5.388, 14.365], [2.07, 5.812, 14.504], [-3.98, 7.999, 15.352], [-2.298, 3.328, 15.457], [-4.933, 4.683, 15.765], [-0.041, 4.788, 15.912], [-2.526, 5.82, 16.62], [0.005, 2.15, 16.771], [-1.13, 7.613, 16.659], [2.075, 5.058, 16.856], [-1.43, 4.039, 17.801], [-4.399, 6.433, 17.864], [0.648, 6.944, 17.869], [-2.99, 8.267, 17.915], [0.694, 4.216, 18.66], [-3.71, 4.414, 18.752], [-0.24, 0.781, 19.196], [-1.518, 5.968, 19.296], [-4.101, 6.838, 20.13], [-1.425, 3.251, 20.12], [-2.72, 8.713, 20.158], [0.613, 6.193, 20.254], [-2.88, 5.097, 21.058], [0.274, 2.449, 21.446], [-0.853, 7.999, 21.123], [1.604, 4.374, 21.321]]}, "structure_relaxed_in_r2scan": {"lattice_angstrom": [[3.106, 4.974, 0.0], [-6.212, 4.974, 0.0], [-0.745, 2.245, 37.086]], "species": ["Ru", "Ru", "Ru", "Ru", "Ru", "P", "Ru", "P", "P", "P", "Al", "Al", "N", "N", "Al", "N", "N", "N", "Al", "Al", "Al", "N", "N", "Al", "Al", "N", "N", "Al", "N", "N", "N", "Al", "Al", "Al", "Al", "N", "Al", "N", "Al", "N", "Al", "N", "Al", "N", "Al", "N", "Al", "N", "Al", "N", "Al", "N", "Al", "N", "Al", "N", "Al", "N", "Al", "N", "Al", "N", "Al", "N", "Al", "N", "Al", "N", "Al", "N", "Al", "N", "Al", "N", "Al", "N", "Al", "N", "Al", "N", "Al", "N", "Al", "N", "Al", "N", "Al", "N", "Al", "N", "Al", "N", "Al", "N", "Al", "Al", "Al", "N", "N", "N", "N", "Al", "N", "Al", "Al", "N", "Al", "N", "Al", "N", "N", "Al", "N", "Al", "Al", "N", "N", "Al", "P", "Ru", "Ru", "P", "P", "P", "Ru", "P", "Ru", "Ru", "Ru", "Ru", "Ru", "Ru", "Ru", "P", "P", "P", "P", "Ru", "Ru", "Ru", "Ru", "Ru", "Ru", "Ru", "Ru", "P", "P", "P", "P", "Ru", "Ru"], "cartesian_positions_angstrom": [[0.092, 3.134, -14.981], [-1.464, 8.017, -14.534], [2.437, 4.436, -14.27], [-2.191, 4.732, -14.448], [-1.99, 1.935, -13.868], [-0.07, 5.004, -13.637], [-4.456, 5.589, -13.293], [-3.245, 7.572, -13.069], [-3.215, 3.445, -12.808], [0.029, 2.113, -12.874], [-0.001, 4.939, -11.282], [-3.017, 9.95, -11.337], [-3.088, 8.025, -11.238], [0.02, 3.025, -11.268], [-3.205, 5.183, -11.122], [-3.127, 3.236, -11.097], [-1.527, 5.608, -10.358], [1.56, 5.53, -10.395], [-1.549, 2.446, -10.375], [-1.557, 7.488, -10.292], [-4.66, 7.467, -10.299], [-4.721, 5.609, -10.153], [-1.545, 3.071, -8.576], [-1.547, 4.978, -8.546], [1.567, 4.994, -8.552], [1.56, 3.106, -8.525], [-1.562, 8.049, -8.503], [-4.677, 4.972, -8.441], [0.005, 5.569, -7.65], [-3.09, 5.56, -7.614], [-0.021, 0.608, -7.597], [0.002, 2.503, -7.632], [0.009, 7.466, -7.634], [-3.113, 7.461, -7.612], [-3.099, 4.982, -5.818], [-3.102, 3.082, -5.84], [-0.009, 0.013, -5.815], [-3.107, 8.06, -5.828], [0.002, 4.991, -5.838], [-0.002, 3.092, -5.839], [-1.553, 7.475, -4.931], [-1.553, 5.576, -4.931], [1.553, 2.501, -4.931], [-4.659, 5.576, -4.931], [-1.553, 2.501, -4.931], [1.553, 5.576, -4.931], [-1.553, 4.988, -3.138], [-1.553, 3.089, -3.138], [-4.659, 4.988, -3.138], [-1.553, 8.062, -3.138], [1.553, 4.988, -3.138], [1.553, 3.089, -3.138], [-3.106, 2.501, -2.242], [0.0, 5.576, -2.242], [-3.106, 7.475, -2.242], [-3.106, 5.576, -2.242], [0.0, 2.501, -2.242], [0.0, 0.602, -2.242], [0.0, 4.988, -0.448], [0.0, 3.089, -0.448], [-3.106, 4.988, -0.448], [-3.106, 3.089, -0.448], [0.0, 0.014, -0.448], [-3.106, 8.062, -0.448], [-1.553, 2.501, 0.448], [1.553, 5.576, 0.448], [-1.553, 7.475, 0.448], [-1.553, 5.576, 0.448], [1.553, 2.501, 0.448], [-4.659, 5.576, 0.448], [1.553, 4.988, 2.242], [1.553, 3.089, 2.242], [-1.553, 4.988, 2.242], [-1.553, 3.089, 2.242], [-4.659, 4.988, 2.242], [-1.553, 8.062, 2.242], [0.0, 2.501, 3.138], [0.0, 0.602, 3.138], [-3.106, 2.501, 3.138], [0.0, 5.576, 3.138], [-3.106, 7.475, 3.138], [-3.106, 5.576, 3.138], [0.0, 0.014, 4.931], [-3.106, 8.062, 4.931], [0.0, 4.988, 4.931], [0.0, 3.089, 4.931], [-3.106, 4.988, 4.931], [-3.106, 3.089, 4.931], [1.557, 2.504, 5.831], [-4.657, 5.58, 5.829], [-1.559, 2.504, 5.828], [1.552, 5.579, 5.823], [-1.555, 7.48, 5.831], [-1.558, 5.581, 5.823], [1.541, 4.998, 7.618], [-1.578, 5.006, 7.619], [-4.662, 5.003, 7.629], [-1.569, 8.08, 7.62], [-1.578, 3.105, 7.62], [1.554, 3.098, 7.629], [-0.022, 5.614, 8.481], [-0.014, 2.502, 8.481], [-0.013, 0.613, 8.505], [-0.032, 7.509, 8.529], [-3.101, 7.488, 8.546], [-3.116, 5.586, 8.552], [-0.089, 5.012, 10.245], [-0.042, 3.128, 10.24], [-6.171, 5.041, 10.313], [-3.046, 8.121, 10.348], [-3.186, 3.117, 10.355], [-3.145, 5.019, 10.395], [1.503, 5.631, 11.094], [1.541, 2.664, 11.169], [-1.581, 2.582, 11.159], [-4.682, 5.776, 11.143], [-1.561, 5.527, 11.24], [-1.566, 7.394, 11.319], [1.248, 4.684, 12.566], [-1.083, 4.432, 13.221], [-4.685, 5.905, 13.237], [-2.329, 2.374, 13.488], [-2.526, 8.879, 13.682], [0.236, 2.734, 14.39], [-1.362, 7.028, 14.371], [-2.894, 5.337, 14.449], [2.164, 5.723, 14.438], [-3.877, 7.831, 15.254], [-2.224, 3.28, 15.521], [-4.858, 4.607, 15.754], [0.055, 4.763, 15.892], [-2.432, 5.733, 16.688], [0.047, 2.123, 16.734], [-1.065, 7.552, 16.73], [2.14, 5.012, 16.843], [-1.343, 3.965, 17.836], [-4.358, 6.386, 17.844], [0.739, 6.869, 17.889], [-2.98, 8.214, 17.88], [0.745, 4.171, 18.686], [-3.744, 4.377, 18.812], [-0.122, 0.712, 19.147], [-1.451, 5.843, 19.343], [-4.042, 6.808, 20.116], [-1.385, 3.17, 20.172], [-2.625, 8.644, 20.126], [0.697, 6.086, 20.292], [-2.852, 5.05, 21.069], [0.361, 2.437, 21.456], [-0.824, 7.902, 21.161], [1.783, 4.292, 21.395]]}}], "notes_on_the_results": {"notes": ["the search could add or remove atoms at the chemical potentials given, as if from a reservoir, and the interface energy includes what that gained; had the two crystals been their only source, with pure elements left over, the same cells would give 2.64 J/m², or less if those elements reacted in turn"]}, "run_times": ["structure search with the learned potential PET-MAD (151 atoms): 612 s on 16 vCPUs (AMD EPYC).", "r²SCAN relaxation in our DFT code (151 atoms): 309 s on 16 vCPUs (Intel Xeon).", "r²SCAN single point in our DFT code (151 atoms): 1,543 s on 16 vCPUs (Intel Xeon)."]}